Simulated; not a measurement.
{"formula": "Y2Si3O3N4", "space_group": "P-42_1m", "property": "pair of antisites", "of": {"defect": "Si and Y on each other's sites", "charge": 0}, "method": {"name": "r²SCAN supercell, relaxed in a fixed cell", "program": "dft", "known_error": "It wasn't checked against measurement; in our tests larger cells changed it by up to 0.52 eV, and may change it by more where the two atoms aren't neighbours or leave their sites."}, "notes": ["Only the neutral defect was calculated, though in a crystal with a gap a charged one may cost less.", "An element's sites are numbered in the order in which the structure lists them.", "The remaining notes are on the crystal's structure and ground state.", "The gap in r²SCAN is typically 20 to 30% too narrow, by our tests."], "structure": {"cell": {"a": 7.591, "c": 4.903}, "sites": [["Y", "4e", 0.1702, 0.6702, 0.4965], ["Si", "2a", 0, 0, 0], ["Si", "4e", 0.3551, 0.8551, 0.0549], ["O", "2c", 0, 0.5, 0.8165], ["O", "4e", 0.3688, 0.8688, 0.7218], ["N", "8f", 0.0766, 0.1677, 0.7928]], "relaxed_in": "r²SCAN", "starting_structure": "a calculated one from the Materials Project"}, "values": {"energy_to_exchange_two_nearby_atoms_eV": null}, "ground_state": {"method": "r²SCAN", "program": "dft", "energy_above_hull_meV_per_atom": 26, "magnetic_order": "none"}, "notes_on_the_results": {"notes": ["Its energy isn't settled. Of the 33 atoms over 5.0 Å away, it moves 1 by more than the 0.5 Å that is allowed. The largest such move is N's 0.70 Å, so the supercell may be too small for it, or the crystal unstable. In a supercell of 96 atoms that repeats every 10.7 Å, the calculation gave 7.16 eV for the exchange of Si2–Y (3.26 Å). A lone swap's energy in this crystal may be very different, so nothing here counts as a value. A learned potential (PET-OMat) gave DFT its first guess."]}, "run_times": {"this_property": ["The learned potential PET-OMat, relaxations of a supercell with an antisite pair (96 atoms, 4 defect positions): 2.0 min on 16 vCPUs (Intel Xeon).", "r²SCAN relaxation in a fixed cell, 5 runs (96 atoms, 9 k-points): from 36 s (5 steps) to 62 s (8 steps) on 16 vCPUs (AMD EPYC), summing to 3.7 min.", "r²SCAN single point, 9 runs (96 atoms): from 24 s (16 k-points) to 48 s (9 k-points, spin-polarised) on 16 vCPUs (AMD EPYC), summing to 5.5 min.", "r²SCAN single point, 2 runs (24 atoms): 10 s (36 k-points) and 14 s (64 k-points) on 4 vCPUs (AMD EPYC).", "Together these used 3.0 vCPU-hours.", "Its runs, timed or not, include those on the perfect crystal."]}}